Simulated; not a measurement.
{"formula": "Sc4HfP5", "space_group": "Immm", "property": "electric field gradients and quadrupole couplings", "method": {"name": "r²SCAN", "program": "dft", "known_error": "In our tests on 74 crystals, 83 quadrupole couplings of various elements lay typically 10% from the measured ones, and within 25% four times in five, though small ones can be far off."}, "notes": ["The gradients are for atoms at rest. Vzz is the tensor's principal value of largest size. A coupling is the size of eQVzz/h, for the isotope's tabulated quadrupole moment Q (Stone, IAEA, INDC(NDS)-0833, 2021). A site's number counts its element's sites in the structure's order.", "Spin–orbit coupling is left out, which can move the gradients at and beside Hf. In our tests it moved some heavy elements' by next to nothing, and Bi's in Bi₂Se₃ by over half."], "caution": "Some of these results are doubtful; see the notes after them.", "structure": {"cell": {"a": 3.74, "b": 5.288, "c": 18.73}, "sites": [["Sc", "4i", 0, 0, 0.2001], ["Sc", "4i", 0, 0, 0.3991], ["Hf", "2a", 0, 0, 0], ["P", "2d", 0.5, 0, 0.5], ["P", "4j", 0.5, 0, 0.0986], ["P", "4j", 0.5, 0, 0.3]], "relaxed_in": "r²SCAN", "starting_structure": "a calculated one from the Alexandria database"}, "values": {"sites": {"Sc1": {"Vzz_1e21_V_per_m2": -0.61, "asymmetry": 0.39, "Vzz_axis": "along b (towards a neighbouring P)", "isotope": "45Sc", "quadrupole_coupling_size_MHz": 3.26, "highest_NQR_line_MHz": 0.687}, "Sc2": {"Vzz_1e21_V_per_m2": 0.2, "asymmetry": 0.1, "Vzz_axis": "along b (towards a neighbouring P)", "isotope": "45Sc", "quadrupole_coupling_size_MHz": 1.05, "highest_NQR_line_MHz": 0.224}, "Hf": {"Vzz_1e21_V_per_m2": -3.95, "asymmetry": 0.96, "isotope": "177Hf", "quadrupole_coupling_size_MHz": 322, "highest_NQR_line_MHz": 62.1}, "P1": {"Vzz_1e21_V_per_m2": 0.15, "asymmetry": 0.02}, "P2": {"Vzz_1e21_V_per_m2": 0.26, "asymmetry": 0.07}, "P3": {"Vzz_1e21_V_per_m2": -0.1, "asymmetry": 0.49}}}, "ground_state": {"method": "r²SCAN", "program": "dft", "energy_above_hull_meV_per_atom": 5, "magnetic_order": "none"}, "notes_on_the_results": {"notes": ["At Hf, P1, P2 and P3, a coarser mesh of k-points may change the gradient by up to a quarter, or by 0.04 × 10²¹ V/m² where it is small.", "Where the asymmetry is near 1, Vzz's sign and axis say little."]}, "run_times": {"this_property": ["r²SCAN single point with electric field gradients, 2 runs (10 atoms): 11 s (1,200 k-points) and 24 s (2,592 k-points) on 16 vCPUs (AMD EPYC)."]}}